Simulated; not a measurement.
{"formula": "TlPbScCl6", "space_group": "P-31c", "property": "relaxed structure and formation energy", "method": {"name": "r²SCAN+rVV10", "program": "dft"}, "notes": ["A learned potential took the relaxation's first steps, and DFT finished it. No distortion of lower symmetry was looked for, except any that an order of spins or orbitals brings, so the crystal may be unstable against one.", "The values with spin–orbit coupling rest on a further run, with no atom moved. All the others leave it out. In our tests on four compounds of Pb, formation energies lay 0.12 eV per atom below measured enthalpies on average without the coupling, and 0.03 below with it.", "The hull is built from a list of measured and predicted phases of these elements, in the same method. Most of those were relaxed by a learned potential and then loosely by DFT, which in a few left the potential's cell as it was.", "In our tests the cohesive energies of 22 transition metals missed by 0.4 eV per atom on average, and a compound carries its elements' errors in proportion.", "Without spin–orbit coupling, which lowers free atoms of Tl, Pb, Bi and Po, the cohesive energy is too high.", "Our list of phases has no other structure of this formula, so none was compared.", "The gap of a halide in r²SCAN+rVV10 is typically 25 to 35% too narrow, by our tests.", "With spin–orbit coupling a gap in r²SCAN+rVV10 is usually too narrow, so it needn't be nearer the real one than the gap without."], "values": {"formation_energy_eV_per_atom": -1.847, "energy_above_hull_meV_per_atom": 44, "cohesive_energy_eV_per_atom": 3.8, "band_gap_eV": 3.59, "gap_is_direct": false, "least_direct_gap_eV": 3.64, "density_g_per_cm3": 4.02, "volume_Å3_per_atom": 30.69, "magnetic_order": "none", "formation_energy_with_spin_orbit_eV_per_atom": -1.791, "band_gap_with_spin_orbit_eV": 3.44, "least_direct_gap_with_spin_orbit_eV": 3.47, "dimensions_of_bonding": 3, "is_polar": false, "nearest_neighbours_Å": {"Sc–Cl": 2.5, "Pb–Cl": 2.88, "Tl–Cl": 3.15}, "neighbours": {"Tl": "6 Cl at 3.15 Å [TlCl₆ octahedron, angles 86 to 94°]", "Pb": "6 Cl at 2.88 Å [PbCl₆ octahedron, angles 73 to 97°]", "Sc": "6 Cl at 2.50 Å [ScCl₆ octahedron, angles 87 to 94°]", "Cl": "1 Sc at 2.50 Å, 1 Pb at 2.88 Å and 1 Tl at 3.15 Å"}, "lowest_mixture_of_other_formulas": [{"formula": "Tl3ScCl6", "space_group": "P4_2/m", "share_of_atoms": 0.37, "formation_energy_eV_per_atom": -1.779, "structure_is_by_analogy": true}, {"formula": "PbCl2", "space_group": "Pnma", "share_of_atoms": 0.333, "formation_energy_eV_per_atom": -1.464, "structure_is_from": "the Materials Project"}, {"formula": "ScCl3", "space_group": "R-3", "share_of_atoms": 0.296, "formation_energy_eV_per_atom": -2.51, "structure_is_from": "the Materials Project"}], "energy_above_that_mixture_meV_per_atom": 44}, "structure": {"cell": {"a": 7.132, "c": 12.541}, "sites": [["Tl", "2b", 0, 0, 0], ["Pb", "2c", "1/3", "2/3", 0.25], ["Sc", "2d", "2/3", "1/3", 0.25], ["Cl", "12i", 0.0405, 0.392, 0.6337]], "relaxed_in": "r²SCAN+rVV10", "before_relaxation": {"source": "a calculated one from the Alexandria database", "space_group": "P-31c", "cell": {"a": 7.182, "c": 13.355}, "sites": [["Tl", "2b", 0, 0, 0], ["Pb", "2c", "1/3", "2/3", 0.25], ["Sc", "2d", "2/3", "1/3", 0.25], ["Cl", "12i", 0.0413, 0.3893, 0.6403]]}}, "notes_on_the_results": {"notes": ["Through its 6 Cl, Tl shares corners with 6 Pb and 6 Sc. Through its 6 Cl, Pb shares edges with 3 Sc, and corners with 6 Tl. Through its 6 Cl, Sc shares edges with 3 Pb, and corners with 6 Tl.", "The formation energy is relative to hcp Tl, fcc Pb, hcp Sc (ferromagnetic in r²SCAN+rVV10, unlike the real metal; the moments lower that metal by about 40 meV per Sc atom) and Cl₂ molecules.", "No moments survive from a start with parallel spins.", "The band gap is indirect, from Γ to a point near k = (0.45, −0.22, 0.1). The least direct gap lies at Γ. Here k is in the reciprocal axes of the conventional cell."], "on_the_method": {"known_error": "On compounds with a large volume per atom in our tests, it missed measured formation enthalpies by 0.06 eV per atom and volumes by 1.7% on average. Its competing phases and elements may have used any of our builds. Put on one zero, their energies agreed within 0.13 meV per atom in nine of ten, but about one magnetic run in fifty ended in another state."}}, "run_times": {"relaxation_and_ground_state": ["The learned potential PET-MAD, first guess at the structure, which DFT may not use (18 atoms): 12 s on 4 vCPUs (AMD EPYC).", "r²SCAN+rVV10 single point (18 atoms, 32 k-points, spin-polarised): 8 s on 16 vCPUs (Intel Xeon).", "r²SCAN+rVV10 single point (18 atoms, 18 k-points): 17 s on 4 vCPUs (Intel Xeon).", "r²SCAN+rVV10 relaxation, 3 runs (18 atoms): from 10 s (32 k-points, 2 steps) to 20 s (32 k-points, 8 steps) on 16 vCPUs (Intel Xeon), summing to 42 s.", "r²SCAN+rVV10 single point with band energies, 2 runs (18 atoms, 32 k-points): 5 s (bands at 25 k-points) and 6 s (bands at 21 k-points) on 16 vCPUs.", "r²SCAN+rVV10+SOC single point with band energies, 2 runs (18 atoms, 18 k-points): 21 s (bands at 10 k-points) and 23 s (with a search for the band edges over many further k-points) on 16 vCPUs (Intel Xeon).", "Together these used 30 vCPU-minutes."]}}